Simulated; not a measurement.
{"formula": "LiMgVO4", "space_group": "Cmcm", "property": "spin–orbit splittings at the band edges", "method": {"name": "r²SCAN with spin–orbit coupling", "program": "dft", "known_error": "In our tests on 11 semiconductors with no atom heavier than tellurium, r²SCAN's split-off energies were typically 5% under the measured ones (in Carrier and Wei, arXiv:cond-mat/0403409), while its gaps are usually too narrow, and its spin splittings have had only one test against measurement (Sakano et al., arXiv:1205.3005)."}, "notes": ["The bands, and so the gap, were made self-consistent with spin–orbit coupling, with no atom moved.", "The crystal has an inversion, which with time reversal keeps every level twofold, so no band's spins are split.", "Coordinates of k are in the reciprocal axes of the conventional cell.", "The remaining notes are on the crystal's structure and ground state.", "In a chromate or an alkali metal's vanadate, the gap in r²SCAN can be too wide, as four were by 15 to 23% in our tests."], "values": {"r²SCAN_gap_without_the_coupling_eV": 3.8, "r²SCAN_gap_with_the_coupling_eV": 3.8, "valence_top_at": "zone-boundary point k = (0, 1, 0)", "conduction_bottom_at": "Γ", "valence_spin_splitting_meV": 0, "valence_spin_splitting_coefficient_α_eV_Å": 0, "conduction_spin_splitting_meV": 0, "conduction_spin_splitting_coefficient_α_eV_Å": 0}, "measured": ["Measured: band gap 3.43 eV (powder, UV-Vis diffuse reflectance)."], "structure": {"cell": {"a": 5.624, "b": 8.571, "c": 6.216}, "sites": [["Li", "4c", 0, 0.3376, 0.25], ["Mg", "4a", 0, 0, 0], ["V", "4c", 0, 0.6455, 0.25], ["O", "8f", 0, 0.241, 0.5298], ["O", "8g", 0.2448, 0.5199, 0.25]], "relaxed_in": "r²SCAN", "starting_structure": "a measured one from the Crystallography Open Database"}, "ground_state": {"method": "r²SCAN", "program": "dft", "energy_above_hull_meV_per_atom": 0, "magnetic_order": "none"}, "notes_on_the_results": {"notes": ["Without the coupling, neither edge is a threefold level that lies clear of the other bands, so no split-off energy is given."]}, "run_times": {"this_property": ["r²SCAN+SOC single point with band energies (14 atoms, 60 k-points, with a search for the band edges over many further k-points): 11 s on 16 vCPUs (AMD EPYC)."]}}